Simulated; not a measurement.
{"formula": "CuPdSbS3", "space_group": "P2_12_12_1", "property": "self-trapping of a carrier as a small polaron", "of": {"carrier": "electron"}, "method": {"name": "r²SCAN supercell at one k-point, searched from several distortions in PBEsol, with the carrier's self-interaction avoided by taking its energy from an orbital of the distorted, neutral cell and its forces from a run with a twentieth of it", "program": "VASP 6.6.1, with our DFT code for the permittivities", "known_error": "In 34 cases in oxides and halides, of which only three were free holes, it agreed with measurement on whether a carrier traps itself."}, "notes": ["A starting distortion around a single atom was calculated for Pd and Sb, and for no other element.", "Only a few of the crystal's bonds and sites were distorted, so a trap elsewhere isn't ruled out.", "The values leave out spin–orbit coupling.", "The remaining notes are on the crystal's structure and ground state.", "r²SCAN puts Cu's and Ag's filled d levels too high, so such a compound's gap is typically 0.6 to 1.1 eV too narrow, and can close."], "structure": {"cell": {"a": 5.013, "b": 7.557, "c": 12.714}, "sites": [["Cu", "4a", 0.0266, 0.1184, 0.4361], ["Pd", "4a", 0.0059, 0.6303, 0.7508], ["Sb", "4a", 0.0417, 0.1241, 0.1278], ["S", "4a", 0.2203, 0.1284, 0.9134], ["S", "4a", 0.2284, 0.6295, 0.9161], ["S", "4a", 0.2491, 0.379, 0.7054]], "relaxed_in": "r²SCAN", "starting_structure": "a calculated one from the Open Quantum Materials Database"}, "values": {"trapping_energy_eV": 0.0}, "ground_state": {"method": "r²SCAN", "program": "our DFT code", "energy_above_hull_meV_per_atom": 0, "magnetic_order": "none"}, "notes_on_the_results": {"notes": ["The supercell has 96 atoms, and its images lie 12.6 Å apart. In that cell, at one mean-value k-point, away from Γ, VASP relaxed four starting distortions with PBEsol, in which none bound the electron, and then the likeliest of them with r²SCAN. In r²SCAN, at that k-point, the undistorted cell's lowest empty orbital is 51% on Pd, 31% on S, 12% on Sb and 6% on Cu, counting only what lies within spheres about the atoms, which would miss much of it if it is s-like.", "No self-trapped electron was found. From the likeliest starting structure it spread too far to count as localised in both functionals, even when the forces that it exerts on the atoms were artificially increased. So the trapping energy is given as 0. A large polaron, wider than the cell, isn't ruled out."]}, "run_times": {"this_property": ["Our DFT code, r²SCAN single point (24 atoms, 24 k-points): 25 s on 4 vCPUs (Intel Xeon 6975P-C).", "Our DFT code, r²SCAN DFPT Γ-point phonons, permittivity and Born charges with their ground state (24 atoms, 96 k-points, further k-points of its own for the field's response): 9.1 min on 16 vCPUs (Intel Xeon).", "pydefect, finite-size charge corrections: 4 s on 4 vCPUs (AMD EPYC)."]}}